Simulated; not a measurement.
{"property": "hyperfine couplings of a paramagnetic defect, as ESR and ENDOR would see them", "host": "α-quartz SiO₂", "formula": "SiO2", "defect": "Sn on a site of Si next to Zr on a site of Si", "symbol": "Sn_Si–Zr_Si", "charge": 1, "spin_S": "1/2", "method": "Every coupling is calculated by DFT, and not measured, in the plane-wave PAW program VASP 6.6.1 (a patched build), with the tensors as in Szász, Hornos, Marsman and Gali (Phys. Rev. B 88, 075202). Each is under its method's name: the screened hybrid HSE06; DD-PBE0, an unscreened hybrid with a share of 1/ε∞ = 0.417 of exact exchange (with ε∞ from r²SCAN in our DFT code); the meta-GGA r²SCAN; or the GGA PBEsol. With less exact exchange a trapped carrier tends to spread further. The cell has 144 sites, on r²SCAN's lattice from our DFT code, with the Γ point alone, a cutoff of 400 eV and the PAW files O, Si_GW, Sn_d_GW and Zr_sv_GW. The starting structure and the spin came from an earlier search over sites, shapes and spins, in r²SCAN and HSE06 in our DFT code. HSE06 relaxed it at that spin, aiming at forces under 0.05 eV/Å. Each method was then made self-consistent at that one structure and spin, from HSE06's orbitals. The contact term includes VASP's perturbative term for the core's polarisation at O, which VASP finds with a GGA's potential in every method. It leaves out the frozen core's polarisation at Si, Sn and Zr. The calculation is scalar-relativistic, with no spin–orbit coupling, and so has no g shift and no orbital term. It has no vibrations either. Nuclear spins, moments and abundances are from EasySpin's table, after Stone (IAEA INDC(NDS)-0658 and 0650).", "lab_check": "For nuclei other than transition-metal guests' own, the method passed its check against 73 measured couplings of 45 centres: HSE06's median error in a coupling's size was 7%, with 65 within 30%. DD-PBE0's was 7%, r²SCAN's 10% and PBEsol's 19%. HSE06's median error in 16 measured quadrupole couplings' sizes was 8%, and 58 of 71 centres had the point group of their source's model. Signs weren't checked, and many of the measured values were read from abstracts or from others' tables. Another 8 measured centres have no finished calculation.", "known_error": "In tests in HSE06 on a few centres, the largest coupling of the atom with the most spin changed by up to 7% in a cell twice as large (5 centres, in SiC, AlN, Si₃N₄ and HfO₂), by up to 3% with a higher cutoff and finer grids (9 centres), and by under 1% when relaxed further (10). In the first two of those tests, weaker couplings changed by up to 11% and 6%. All of those were at the Γ point. For five more centres in smaller cells of InGaZnO₄, In₂O₃ and ZnO, three of them at a mean-value point, the higher cutoff and finer grids changed none by over 4%. In narrower gaps the spin reaches further, and the errors are larger: for Se⁺ in Si, in PBEsol, 512 sites on a mesh changed the nearest Si's coupling by about 20%, and a weaker one by over a factor of two. Each PAW file was tested on a few small radicals or free ions, against all-electron X2C in PySCF in the same functional, with the coupling's operator by our own code. Each isotope below has VASP's error in a for the worst test with s-like spin, and for the worst with pure p or d spin, whose a comes from polarisation alone, where there was such a test. Those errors are percentages of the all-electron HSE06 value, and a positive one lies on the side away from zero. With p or d spin, much of r²SCAN's and PBEsol's difference from HSE06 in a is this error in the core's treatment, so b and the atoms' spins compare the functionals more fairly. The field gradients weren't tested in that way. Quadrupole couplings of B, Zn, Ga, Ge and In may be somewhat off. Searching 61 defects again, with three times the random moves, found a lower state at 7 of their 183 stable charges (4%).", "definitions": "Couplings are for H = S·A·I, with the state's whole spin S, and include the sign of the isotope's magnetic moment. The isotropic part a is the contact term. The axial part b is half of the dipolar principal value of largest size, so an axial tensor has a + 2b along its axis and a − b across it. At g = 2, 28.0 MHz splits a line by 1 mT. Vzz is the electric field gradient's principal value of largest size, and η is |Vxx − Vyy|/|Vzz|. In the methods other than HSE06, b and Vzz are from the principal values whose axes lie nearest to HSE06's. An atom's spin is the net spin, in electrons, of all the space that is nearer to it than to any other atom, so a vacancy's is shared among its neighbours. The parts by angular momentum are those within its PAW sphere, which misses much of a diffuse orbital and can take in some of a neighbour's. Places are in Å from the defect's middle. They and the axes are in the Cartesian frame of the primitive cell below. A small v is a vacancy.", "notes": ["A small a of Zr is rough, and wasn't used in finding the point group. The couplings were calculated with VASP's fine grid doubled. "], "structure_in_HSE06": {"in_words": "One Sn lies on a 4-fold site of Si, with 4 O at 1.90 to 2.01 Å. One Zr lies between the sites, with 6 O at 1.89 to 2.74 Å. A 4-fold site of Si is empty, 2.86 Å from the Sn and 1.17 Å from the Zr. Those two atoms are 3.95 Å apart.", "atoms_as_element_x_y_z_spin": ["Sn -1.76 0.45 -1.35 -0.01", "Zr 1.25 -0.53 1.00 -0.01", "O 0.06 0.72 -0.56 0.94", "O 0.82 1.13 1.87 0.04", "O 2.37 -0.36 -0.51 0.03", "O -2.94 -0.16 0.01 0.00", "O -1.87 -0.81 -2.78 0.01", "O -2.32 2.10 -2.13 0.00", "O -0.38 -1.55 0.84 0.00"]}, "spin_on_all_atoms_by_element": {"HSE06": {"O": 1.02, "Si": 0.0, "Sn": -0.01, "Zr": -0.01}, "DD-PBE0": {"O": 1.02, "Si": 0.0, "Sn": -0.01, "Zr": -0.01}, "r²SCAN": {"O": 1.02, "Si": 0.0, "Sn": -0.01, "Zr": -0.01}, "PBEsol": {"O": 1.02, "Si": 0.0, "Sn": -0.01, "Zr": -0.01}}, "isotopes": {"¹¹⁹Sn": {"I": "1/2", "γ/2π_MHz/T": -15.966, "natural_abundance_percent": 8.59, "tests_on_radicals": {"with s-like spin": {"all_electron_a_in_HSE06_MHz": -4108, "VASP's_error_percent": {"HSE06": -2, "r²SCAN": -3, "PBEsol": 4}}, "with pure p spin": {"all_electron_a_in_HSE06_MHz": -1134, "VASP's_error_percent": {"HSE06": -9, "r²SCAN": -22, "PBEsol": 8}}, "VASP's_error_in_b_in_HSE06_percent": 0}}, "⁹¹Zr": {"I": "5/2", "γ/2π_MHz/T": -3.975, "Q_barn": -0.176, "natural_abundance_percent": 11.22, "tests_on_radicals": {"with pure d spin": {"all_electron_a_in_HSE06_MHz": 241, "VASP's_error_percent": {"HSE06": 16, "r²SCAN": 58}}, "with s-like spin": {"all_electron_a_in_HSE06_MHz": -255, "VASP's_error_percent": {"HSE06": -12, "r²SCAN": -9, "PBEsol": -10}}, "VASP's_error_in_b_in_HSE06_percent": 0}}, "¹⁷O": {"I": "5/2", "γ/2π_MHz/T": -5.774, "Q_barn": -0.0256, "natural_abundance_percent": 0.038, "tests_on_radicals": {"with s-like spin": {"all_electron_a_in_HSE06_MHz": -275, "VASP's_error_percent": {"HSE06": 3, "r²SCAN": 15, "PBEsol": 6}}, "with pure p spin": {"all_electron_a_in_HSE06_MHz": -58.8, "VASP's_error_percent": {"HSE06": 5, "r²SCAN": 69, "PBEsol": 19}}, "VASP's_error_in_b_in_HSE06_percent": 2}}, "²⁹Si": {"I": "1/2", "γ/2π_MHz/T": -8.465, "natural_abundance_percent": 4.6832, "tests_on_radicals": {"with s-like spin": {"all_electron_a_in_HSE06_MHz": -416, "VASP's_error_percent": {"HSE06": 1, "r²SCAN": -5, "PBEsol": 2}}, "with pure p spin": {"all_electron_a_in_HSE06_MHz": -145, "VASP's_error_percent": {"HSE06": 3, "r²SCAN": -15, "PBEsol": 8}}, "VASP's_error_in_b_in_HSE06_percent": -1}}}, "about_the_shells": "No symmetry was imposed on the runs. The approximate point group has those of the crystal's operations that keep the nearby atoms within 0.07 Å (0.2 Å in a flexible network, if its bonds match), and the main spins and their couplings within 15%, in HSE06 or on a mesh if one was run. Spins and tensors are averaged over it, since the supercell and its k-point often have less symmetry than the defect. Where they split like nuclei by more than that, the group found is too low. A shell is the nuclei of one element that lie about as far from the defect's middle and whose principal values match within about 5% of the largest, by symmetry or by chance. Its values are their mean, and its place, neighbours and axis are those of one of them. Only the defect's own atoms, those with the most spin and the most strongly coupled are given, and none that lies nearly as close to the defect's image in the next cell. The values are for one frozen structure, whose spin can be gathered on fewer atoms than ESR finds. A real centre that hops or tunnels between like distortions shows their average, and one on another of the host's sites may differ.", "approximate_point_group": "C1", "shells": [{"nucleus": "¹¹⁹Sn", "count": 1, "role": "the defect's own", "place_Å": "-1.76 0.45 -1.35", "from_the_nearest_atom_with_the_most_spin_Å": 2.01, "neighbours": "4 O at 1.90 to 2.01 Å", "spin_on_each_atom": {"HSE06": -0.008, "DD-PBE0": -0.009, "r²SCAN": -0.009, "PBEsol": -0.008}, "spin_in_its_sphere_in_HSE06": {"s": -0.009, "p": -0.014, "d": 0.008, "f": 0.004}, "isotropic_a_MHz": {"HSE06": 425, "DD-PBE0": 436, "r²SCAN": 458, "PBEsol": 438}, "axial_b_MHz": {"HSE06": 13.5, "DD-PBE0": 16.2, "r²SCAN": 12.7, "PBEsol": 9.81}, "principal_values_in_HSE06_MHz": [452, 416, 408], "axis_of_b_in_HSE06": "0.92 0.00 0.39"}, {"nucleus": "⁹¹Zr", "count": 1, "role": "the defect's own", "place_Å": "1.25 -0.53 1.00", "from_the_nearest_atom_with_the_most_spin_Å": 2.33, "neighbours": "6 O at 1.89 to 2.74 Å", "spin_on_each_atom": {"HSE06": -0.013, "DD-PBE0": -0.012, "r²SCAN": -0.013, "PBEsol": -0.011}, "spin_in_its_sphere_in_HSE06": {"s": -0.002, "d": -0.009}, "isotropic_a_MHz": {"HSE06": 12.2, "DD-PBE0": 12.3, "r²SCAN": 12.9, "PBEsol": 13.3}, "axial_b_MHz": {"HSE06": 0.2, "DD-PBE0": 0.23, "r²SCAN": 0.23, "PBEsol": 0.19}, "principal_values_in_HSE06_MHz": [12.6, 12.1, 11.9], "axis_of_b_in_HSE06": "0.74 0.08 0.67", "quadrupole_coupling_eQVzz/h_MHz": {"HSE06": -70.8, "DD-PBE0": -71.6, "r²SCAN": -69.1, "PBEsol": -68.6}, "η_in_HSE06": 0.51}, {"nucleus": "¹⁷O", "count": 1, "role": "the one with the most spin in HSE06", "place_Å": "0.06 0.72 -0.56", "neighbours": "1 Sn at 2.01 Å and 1 Zr at 2.33 Å", "spin_on_each_atom": {"HSE06": 0.936, "DD-PBE0": 0.968, "r²SCAN": 0.892, "PBEsol": 0.772}, "spin_in_its_sphere_in_HSE06": {"s": 0.012, "p": 0.736}, "isotropic_a_MHz": {"HSE06": -42.6, "DD-PBE0": -55.8, "r²SCAN": -95.5, "PBEsol": -20.7}, "core's_part_of_a_in_HSE06_MHz": 117, "axial_b_MHz": {"HSE06": -135, "DD-PBE0": -138, "r²SCAN": -130, "PBEsol": -110}, "principal_values_in_HSE06_MHz": [-312, 95.3, 89.2], "axis_of_b_in_HSE06": "-0.41 0.50 0.76", "quadrupole_coupling_eQVzz/h_MHz": {"HSE06": -14.0, "DD-PBE0": -14.5, "r²SCAN": -13.2, "PBEsol": -10.2}, "η_in_HSE06": 0.77}, {"nucleus": "¹⁷O", "count": 1, "place_Å": "0.82 1.13 1.87", "from_the_nearest_atom_with_the_most_spin_Å": 2.57, "neighbours": "1 Si at 1.62 Å and 1 Zr at 1.93 Å", "spin_on_each_atom": {"HSE06": 0.037, "DD-PBE0": 0.025, "r²SCAN": 0.054, "PBEsol": 0.084}, "spin_in_its_sphere_in_HSE06": {"s": 0.002, "p": 0.034}, "isotropic_a_MHz": {"HSE06": -13.1, "DD-PBE0": -12.6, "r²SCAN": -16.8, "PBEsol": -12.2}, "core's_part_of_a_in_HSE06_MHz": 5.45, "axial_b_MHz": {"HSE06": -6.9, "DD-PBE0": -4.9, "r²SCAN": -9.59, "PBEsol": -13.5}, "principal_values_in_HSE06_MHz": [-26.9, -6.4, -6.07], "axis_of_b_in_HSE06": "0.50 -0.14 0.85", "quadrupole_coupling_eQVzz/h_MHz": {"HSE06": -2.74, "DD-PBE0": -2.91, "r²SCAN": -2.43, "PBEsol": -2.22}, "η_in_HSE06": 0.15}, {"nucleus": "¹⁷O", "count": 1, "place_Å": "2.37 -0.36 -0.51", "from_the_nearest_atom_with_the_most_spin_Å": 2.55, "neighbours": "1 Si at 1.61 Å and 1 Zr at 1.89 Å", "spin_on_each_atom": {"HSE06": 0.032, "DD-PBE0": 0.022, "r²SCAN": 0.043, "PBEsol": 0.064}, "spin_in_its_sphere_in_HSE06": {"s": 0.001, "p": 0.029}, "isotropic_a_MHz": {"HSE06": -5.98, "DD-PBE0": -6.56, "r²SCAN": -7.62, "PBEsol": -3.94}, "core's_part_of_a_in_HSE06_MHz": 4.76, "axial_b_MHz": {"HSE06": -6.06, "DD-PBE0": -4.54, "r²SCAN": -7.83, "PBEsol": -10.5}, "principal_values_in_HSE06_MHz": [-18.1, 0.26, -0.11], "axis_of_b_in_HSE06": "0.90 -0.26 0.34", "quadrupole_coupling_eQVzz/h_MHz": {"HSE06": -2.77, "DD-PBE0": -2.93, "r²SCAN": -2.46, "PBEsol": -2.28}, "η_in_HSE06": 0.33}, {"nucleus": "²⁹Si", "count": 1, "place_Å": "1.66 2.44 2.32", "from_the_nearest_atom_with_the_most_spin_Å": 3.71, "neighbours": "4 O at 1.59 to 1.63 Å", "spin_on_each_atom": {"HSE06": 0.0, "DD-PBE0": 0.0, "r²SCAN": 0.0, "PBEsol": 0.0}, "isotropic_a_MHz": {"HSE06": 1.49, "DD-PBE0": 0.95, "r²SCAN": 2.65, "PBEsol": 3.87}, "axial_b_MHz": {"HSE06": -0.34, "DD-PBE0": -0.32, "r²SCAN": -0.37, "PBEsol": -0.43}, "principal_values_in_HSE06_MHz": [1.94, 1.72, 0.8], "axis_of_b_in_HSE06": "0.49 0.69 0.53"}, {"nucleus": "²⁹Si", "count": 1, "place_Å": "3.25 0.40 -1.63", "from_the_nearest_atom_with_the_most_spin_Å": 3.38, "neighbours": "4 O at 1.60 to 1.61 Å", "spin_on_each_atom": {"HSE06": 0.0, "DD-PBE0": 0.0, "r²SCAN": 0.0, "PBEsol": 0.0}, "isotropic_a_MHz": {"HSE06": 1.25, "DD-PBE0": 1.02, "r²SCAN": 1.76, "PBEsol": 2.03}, "axial_b_MHz": {"HSE06": -0.39, "DD-PBE0": -0.39, "r²SCAN": -0.38, "PBEsol": -0.34}, "principal_values_in_HSE06_MHz": [1.71, 1.57, 0.47], "axis_of_b_in_HSE06": "0.95 -0.07 -0.30"}, {"nucleus": "²⁹Si", "count": 1, "place_Å": "-3.40 2.47 -3.27", "from_the_nearest_atom_with_the_most_spin_Å": 4.73, "neighbours": "4 O at 1.61 to 1.62 Å", "spin_on_each_atom": {"HSE06": 0.0, "DD-PBE0": 0.0, "r²SCAN": 0.0, "PBEsol": 0.0}, "isotropic_a_MHz": {"HSE06": 0.7, "DD-PBE0": 0.7, "r²SCAN": 0.81, "PBEsol": 0.87}, "axial_b_MHz": {"HSE06": -0.1, "DD-PBE0": -0.1, "r²SCAN": -0.09, "PBEsol": -0.08}, "principal_values_in_HSE06_MHz": [0.81, 0.78, 0.5], "axis_of_b_in_HSE06": "0.78 -0.49 0.39"}], "agreement_between_methods": {"about": "Each is against HSE06. The overlap is 1 − Σ|s − s′|/Σ(|s| + |s′|) over all atoms, and is 1 where their spins are the same. The counts and the mean are over the shells above that have a principal value of 5 MHz or more in HSE06, and the mean is of the changes' sizes, in the principal value whose axis lies nearest to that of HSE06's largest.", "DD-PBE0": {"overlap_of_the_atoms'_spins": 0.97, "shells_with_the_same_sign_of_a": "5 of 5", "same_strongest_shell": true, "mean_change_in_the_largest_principal_value_percent": 8}, "r²SCAN": {"overlap_of_the_atoms'_spins": 0.96, "shells_with_the_same_sign_of_a": "5 of 5", "same_strongest_shell": true, "mean_change_in_the_largest_principal_value_percent": 18}, "PBEsol": {"overlap_of_the_atoms'_spins": 0.84, "shells_with_the_same_sign_of_a": "5 of 5", "same_strongest_shell": true, "mean_change_in_the_largest_principal_value_percent": 23}}, "host_crystal": {"space_group": "P3_221", "primitive_cell_Å": ["4.9192 0.0000 0.0000", "-2.4596 4.2602 0.0000", "0.0000 0.0000 5.4160"], "supercell_matrix": [[-2, 1, 0], [-2, -3, 0], [2, 1, 2]], "nearest_image_Å": 13}, "run_times": ["a rough start in PBEsol or PBEsol+U, an HSE06 relaxation, and the couplings in HSE06 and then in the three other methods, in VASP (144 atoms): 7,605 s on 16 vCPUs (AMD EPYC)."]}